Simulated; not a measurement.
{"formula": "Yb2Ti2O7", "space_group": "Fd-3m", "property": "the elastic constants, and the bulk, shear and Young's moduli", "method": {"name": "small strains, starting from the crystal as relaxed in SCAN", "program": "VASP 6.6.1", "run_in": "SCAN", "as_run": ["VASP strained the relaxed crystal, in SCAN."], "in_general": "The cell is strained slightly along each independent direction, its atoms are relaxed, and the elastic constants are read from the stresses, in the ground state's own method and magnetic order. The moduli are Hill's means for a dense polycrystal at 0 K. They say how a perfect crystal gives at first, and nothing of when it yields or breaks. Our DFT code, VASP or ABINIT gives the forces and stresses, and our own scripts fit the constants to them. Outside our DFT code they also relax the atoms, and they correct VASP's stress for its cutoff."}, "notes": ["VASP strained the relaxed crystal, in SCAN."], "structure": {"origin_choice": 2, "cell": {"a": 9.994}, "sites": [["Yb", "16c", 0, 0, 0], ["Ti", "16d", 0.5, 0.5, 0.5], ["O", "8a", 0.125, 0.125, 0.125], ["O", "48f", 0.4186, 0.125, 0.125]], "relaxed_in": "SCAN", "starting_structure": "a measured one from the Crystallography Open Database"}, "values": {"bulk_modulus_in_GPa": 208, "shear_modulus_in_GPa": 113, "Young's_modulus_in_GPa": 287}, "notes_on_the_results": {"notes": ["Elastic constants in GPa (atoms relaxed under strains of about 1%): C₁₁ = 376, C₁₂ = 124, C₄₄ = 105.", "A polycrystal, by Hill's mean: bulk modulus 208 GPa, shear modulus 113 GPa, Young's modulus 287 GPa, Poisson's ratio 0.27."]}, "run_times": {"this_calculation": ["The learned potential PET-OMat, finite-difference Hessian to precondition DFT's relaxation, 3 runs (22 atoms): 11 to 12 s each on 4 vCPUs (AMD EPYC), summing to 34 s.", "VASP, SCAN relaxation in a fixed cell for the elastic constants, 2 runs (22 atoms, 6×6×6 k-mesh, spin-polarised, 3 steps): 3.4 to 4.5 h each on 32 vCPUs (AMD EPYC).", "VASP, SCAN relaxation in a fixed cell for the elastic constants (22 atoms, 6×6×6 k-mesh, spin-polarised, 2 steps): 26 min on 16 vCPUs (AMD EPYC).", "Together these used 259 vCPU-hours."]}}